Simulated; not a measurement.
{"formula": "C12H7LaN2O7", "space_group": "Cc", "property": "Bader charges", "method": {"name": "r²SCAN+rVV10, with Bader's analysis of the density", "program": "our DFT code", "known_error": "In our tests on over 100 crystals, our DFT code's and VASP's mean charges of an element differed by 0.01 e in the median, and by about 0.3 e at most, in perchlorates, where our DFT code's match a calculation with all the electrons."}, "notes": ["Sites are numbered by element in the order of the structure's list, and are given only where an element's atoms differ by 0.05 e or more.", "A Bader charge is not an oxidation state: in a salt it's usually smaller, and in an alloy it also counts how the atoms share the space.", "Our own script averages the atoms' charges, and gives any maximum of the density on a bond between two like atoms of a non-metal or metalloid to those atoms.", "The remaining notes are on the crystal's structure and ground state.", "The gap in r²SCAN+rVV10 is typically 20 to 30% too narrow, by our tests."], "values": {"mean_charges_e": {"La": 2.3, "C": 0.58, "O": -1.27, "N": -1.33, "H": 0.34}, "charges_of_unlike_sites_e": {"C1": 1.73, "C2": 1.72, "C3": 0.53, "C4": -0.02, "C5": 0.54, "C6": 0.55, "C7": 0.54, "C8": -0.01, "C9": -0.02, "C10": 0.65, "C11": 0.72, "C12": -0.03, "O1": -1.27, "O2": -1.29, "O3": -1.23, "O4": -1.27, "O5": -1.25, "O6": -1.27, "O7": -1.29, "H1": 0.12, "H2": 0.09, "H3": 0.09, "H4": 0.66, "H5": 0.13, "H6": 0.63, "H7": 0.63}, "mean_basin_volumes_Å3": {"La": 18.6, "C": 8.5, "O": 16.5, "N": 12.2, "H": 4.3}}, "structure": {"cell": {"a": 17.483, "b": 10.656, "c": 6.778, "beta": 111.1}, "sites": [["La", "4a", 0.001, 0.2473, -0.0069], ["C", "4a", 0.0079, 0.4439, 0.4071], ["C", "4a", 0.0768, -0.0022, 0.7964], ["C", "4a", 0.0894, 0.4563, 0.5814], ["C", "4a", 0.1354, 0.3509, 0.673], ["C", "4a", 0.154, 0.0767, 0.3481], ["C", "4a", 0.1922, 0.406, 0.2788], ["C", "4a", 0.2118, 0.2722, 0.3345], ["C", "4a", 0.2129, 0.3686, 0.8198], ["C", "4a", 0.2306, 0.0228, 0.4529], ["C", "4a", 0.2438, 0.4899, 0.8735], ["C", "4a", 0.2926, 0.2218, 0.4291], ["C", "4a", 0.2997, 0.0949, 0.491], ["O", "4a", 0.0091, 0.0554, 0.1979], ["O", "4a", 0.0837, 0.1106, 0.8564], ["O", "4a", 0.3187, 0.5001, 0.5184], ["O", "4a", 0.3581, 0.2893, 0.4556], ["O", "4a", 0.4157, 0.2807, 0.0914], ["O", "4a", 0.4654, 0.0415, 0.3455], ["O", "4a", 0.4873, 0.1634, 0.8257], ["N", "4a", 0.1165, 0.427, 0.137], ["N", "4a", 0.1461, 0.1973, 0.2909], ["H", "4a", 0.1104, 0.2582, 0.6265], ["H", "4a", 0.2346, 0.0746, 1.0011], ["H", "4a", 0.252, 0.2904, 0.8969], ["H", "4a", 0.342, 0.4121, 0.5045], ["H", "4a", 0.3602, 0.0557, 0.5699], ["H", "4a", 0.3916, 0.3641, 0.0563], ["H", "4a", 0.4382, 0.2579, -0.0162]], "relaxed_in": "r²SCAN+rVV10", "starting_structure": "a measured one from the Crystallography Open Database"}, "ground_state": {"method": "r²SCAN+rVV10", "program": "our DFT code", "energy_above_hull_meV_per_atom": 187, "magnetic_order": "none"}, "run_times": {"this_property": ["Our DFT code, r²SCAN+rVV10 single point with Bader charges (58 atoms, 72 k-points): 70 s on 16 vCPUs (AMD EPYC)."]}}